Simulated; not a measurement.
{"formula": "Y4Mg3", "space_group": "I4/mmm", "property": "relaxed structure and formation energy", "method": {"name": "r²SCAN", "program": "dft", "known_error": "On alloys and other crystals with few anions or none in our tests, it missed measured formation enthalpies by 0.05 eV per atom and volumes by 1.5% on average. Its competing phases and elements may have used any of our builds. Put on one zero, their energies agreed within 0.13 meV per atom in nine of ten, but about one magnetic run in fifty ended in another state."}, "notes": ["A learned potential took the relaxation's first steps, and DFT finished it. No distortion of lower symmetry was looked for, except any that an order of spins or orbitals brings, so the crystal may be unstable against one.", "The hull is built from a list of measured and predicted phases of these elements, in the same method. Most of those were relaxed by a learned potential and then loosely by DFT, which in a few left the potential's cell as it was.", "In our tests the cohesive energies of 22 transition metals missed by 0.4 eV per atom on average, and a compound carries its elements' errors in proportion.", "The states at the Fermi level are averaged over about 0.1 eV.", "A label such as Y1 counts that element's sites, in the structure's order.", "The formation energy is relative to hcp Y (ferromagnetic in r²SCAN, unlike the real metal; the moments lower that metal by about 40 meV per Y atom) and hcp Mg.", "Our list of phases has no other structure of this formula, so none was compared.", "r²SCAN can give a metal moments that are too large, or that the real one lacks, and can choose the wrong order."], "caution": "Some of these results are doubtful; see the notes after them.", "structure": {"cell": {"a": 3.615, "c": 31.073}, "sites": [["Y", "4e", 0, 0, 0.1493], ["Y", "4e", 0, 0, 0.4306], ["Mg", "2a", 0, 0, 0], ["Mg", "4e", 0, 0, 0.2778]], "relaxed_in": "r²SCAN", "before_relaxation": {"source": "a calculated one from the Alexandria database", "space_group": "I4/mmm", "cell": {"a": 3.523, "c": 32.228}, "sites": [["Y", "4e", 0, 0, 0.1486], ["Y", "4e", 0, 0, 0.4305], ["Mg", "2a", 0, 0, 0], ["Mg", "4e", 0, 0, 0.2794]]}}, "values": {"formation_energy_eV_per_atom": -0.048, "energy_above_hull_meV_per_atom": 48, "cohesive_energy_eV_per_atom": 3.14, "band_gap_eV": 0.0, "states_at_fermi_level_per_eV_per_atom": 0.64, "unenhanced_sommerfeld_coefficient_mJ_per_K2_per_mol_of_atoms": 1.52, "density_g_per_cm3": 3.5, "volume_Å3_per_atom": 29.01, "magnetic_order": "ferromagnetic", "kind_of_order_is_decided_in_this_method": false, "net_moment_μB_per_formula_unit": 2.59, "dimensions_of_bonding": 3, "is_polar": false, "nearest_neighbours_Å": {"Mg–Mg": 3.08, "Y–Mg": 3.35}, "neighbours": {"Y1": "4 Mg at 3.42 Å and 8 Y (4 at 3.56 and 4 at 3.62 Å)", "Y2": "4 Mg at 3.35 Å and 8 Y (4 at 3.56 and 4 at 3.62 Å) [cuboctahedron]", "Mg1": "8 Y at 3.35 Å and 4 Mg at 3.62 Å [cuboctahedron]", "Mg2": "8 Mg (4 at 3.08 and 4 at 3.62 Å) and 4 Y at 3.42 Å"}, "lowest_mixture_of_other_formulas": [{"formula": "YMg", "space_group": "Pm-3m", "share_of_atoms": 0.857, "formation_energy_eV_per_atom": -0.112, "structure_is_from": "the Materials Project"}, {"formula": "Y", "share_of_atoms": 0.143}], "energy_above_that_mixture_meV_per_atom": 48}, "notes_on_the_results": {"notes": ["The relaxed crystal is itself among the listed phases, one from Alexandria.", "The magnetic order is undecided, since the lowest states are too close to rank with confidence."]}, "run_times": {"relaxation_and_ground_state": ["The learned potential PET-MAD, first guess at the structure, which DFT may not use (7 atoms): 14 s on 4 vCPUs (AMD EPYC).", "r²SCAN single point, 9 runs (7 atoms): from 9 s (256 k-points, light settings) to 42 s (256 k-points, spin-polarised, light settings) on 4 vCPUs (AMD EPYC), summing to 3.3 min.", "r²SCAN single point, 9 runs (spin-polarised): from 8 s (14 atoms, 128 k-points, light settings) to 40 s (28 atoms, 128 k-points, light settings) on 16 vCPUs (AMD EPYC), summing to 2.6 min.", "r²SCAN relaxation, 3 runs (spin-polarised): from 17 s (7 atoms, 200 k-points, 6 steps) to 21 s (14 atoms, 98 k-points, 6 steps) on 16 vCPUs (AMD EPYC), summing to 58 s.", "r²SCAN single point with band energies (7 atoms, 484 k-points, bands at 151 k-points, spin-polarised): 16 s on 16 vCPUs (AMD EPYC).", "Together these used 76 vCPU-minutes."]}}